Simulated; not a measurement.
{"what": "the O 1s XPS line, atom by atom", "series": ["the O 1s line in this stack, by the atom's bonds and depth, with typical atoms of the commonest and the most unlike bondings", "the O 1s line of O in each bonding at an interface, from that of the amorphous Al₂O₃ there, by the stack"], "stack": "amorphous Al₂O₃ on amorphous Si₃N₄", "model": "The clean cell has 256 atoms and is 11.0 × 11.0 Å in the plane. It repeats 12 Å of amorphous Si₃N₄ and 11 Å of amorphous Al₂O₃, with no vacuum. The periodic stack has 12 Å of amorphous Si₃N₄ and 11 Å of amorphous Al₂O₃, with two abrupt interfaces and no hydrogen. Both glasses were melted and quenched together, with walls to keep their atoms from mixing, on the learned potential NEP89, and then annealed on the learned potential PET-MAD, while a restraint kept the layers from polarising along the normal. This one was chosen from 8 that r²SCAN relaxed, by their energies, gaps, built-in fields and odd coordinations. r²SCAN aged it by keeping whichever of 280 local disturbances lowered it, and relaxed its atoms and its period at a fixed area. It keeps a mean in-plane compression of 3 GPa, the interfaces' own included. The disorder of so small a cell leaves a built-in field of about 0.4 V/nm in the amorphous Si₃N₄ and 0.8 V/nm in the amorphous Al₂O₃, in r²SCAN. It is one model of many possible local structures. Its offsets depend much on the model, and shouldn't be taken for a real stack's. It puts Al₂O₃'s conduction edge over 1 eV under Si₃N₄'s, where this study's stacks of each on Si imply about 0.3 eV.", "method": "XPS binding energies by ΔSCF in VASP 6.6.1, with plane waves to 420 eV and PAW potentials, in the screened hybrid HSE06, the meta-GGA r²SCAN and the GGA PBEsol, each self-consistent. A binding energy is the total energy with one core electron taken from one atom, less the ground state's, with the atoms held. The valence electrons relax about the hole. The hole is spherical and has no spin, and the other core electrons are frozen, so there are no multiplets, spin–orbit splittings, satellites or widths. The structures were relaxed beforehand in our DFT code's HSE06. The runs have the one k-point (¼, ¼, ¼). The electron leaves the cell, and the hole's periodic images are removed by this study's own solution of Komsa and Pasquarello's model, with the layers' calculated optical permittivities. That leaves a lone hole at its nearest interface, with the thick layer on each side going on for ever, and with any layer of under 8.5 Å between them as it is. No layer has free carriers. The PAW files are Al_GW, N, O and Si_GW. VASP's warning from BRMIX comes once, as a charged cell's run starts from neutral atoms' densities, and is harmless there. Where mixing didn't settle, a run went on by direct minimisation, and any error from FEXCP is that first try's.", "known_errors": "Against measurements, this study's HSE06 values (r²SCAN's at metals) were off on average by 0.32 eV (28.4%) in 55 shifts of atoms at interfaces or defects (with the right sign in 50 of the 51 of 0.3 eV or more), 0.33 eV (12.1%) in 16 shifts between layers (with the right sign in 16 of the 16 of 0.3 eV or more) and 0.42 eV (42% of a typical shift of 1 eV) in 38 lines counted from another element's or from a metal's Fermi level. Our marks are 25% with nine right signs in ten for each of the first two groups, and 0.5 eV for the third. By those, the first misses. Without GeO₂'s values, whose miss led us to change Ge's PAW file, the first group was 0.29 eV (26.6%) off, and the first misses. 49 more measured values have no calculated one. A measured peak's assignment to a bonding is itself often inferred, and some were measured on another shell, as Ga's and Ge's 3d. Of the shifts in the first two groups, O's 12 were 0.50 eV (32.1%) off. As a test of the frozen core, HSE06's shifts between gas molecules were set against all-electron ΔSCF in PySCF: O 1s was, on average over 15 shifts, 0.02 eV (1%) off. In r²SCAN, a cell of twice the area moved six shifts in three clean stacks by up to 0.04 eV (4% of a shift of 1 eV), and a 4 × 4 mesh of k-points by up to 0.01. A shift between two layers includes this model's interface dipole. Its error can only be judged from the band offsets, which have the functional's own error too. In our DFT code's HSE06 its barrier for electrons from amorphous Si₃N₄ into amorphous Al₂O₃, as a mean over its interfaces, is 1.60 eV (29% of the latter layer's calculated gap) under the difference of their measured barriers on Si, and has the opposite sign, so which side's band edge is the higher is probably wrong here.", "conventions": "A shift is positive where the binding energy is higher, and counts from a layer's mean line in the clean stack: O 1s from that of the amorphous Al₂O₃. A mean line is that of the layer's regular inner atoms, with their mean initial state and the mean screening of up to three of them. A shift's initial-state part is that of the core's Kohn–Sham level in the ground state, and its final-state part is the rest, which comes from how the hole is screened. Where both layers have an element, each atom's shift counts from the layer in which it lies. No shift between the two layers is given, since this model's interface dipole is probably far from a real stack's. Each binding energy is calculated as a difference from the same line in a gas, and put on an absolute scale by the measured O 1s at 539.9 eV in H₂O (as given in Huang, J. Chem. Theory Comput., 20, 7990, 2024). A shift uses no measured value. The valence edge of amorphous Si₃N₄ is its bulk's, at the layer's middle in the clean stack, in each functional's own bands, and a crystal's includes spin–orbit coupling. Its distance from this cell's last filled level is our DFT code's, with r²SCAN's for PBEsol. A measurement from the Fermi level is higher by that level's height over the edge. An IAO charge is an atom's charge in our DFT code's intrinsic atomic orbitals, in HSE06, without the hole. Atoms keep their numbers in the clean stack. A depth counts from the plane that divides two layers, which an interface's own atoms can lie on either side of. Interface 1 is amorphous Si₃N₄ under amorphous Al₂O₃. Interface 2 is amorphous Si₃N₄ over amorphous Al₂O₃.", "mean_lines": [{"line": "O 1s", "layer": "amorphous Al₂O₃", "inner_atoms": 32, "of_which_a_hole_counts_in_the_mean": 3, "shift_eV": "the zero", "standard_deviation_of_their_initial_state_shifts_in_PBEsol_eV": 0.34, "slope_of_the_layer's_initial_state_shifts_along_z_in_PBEsol_eV_per_nm": -0.32, "part of the line that is screening by the other layers, in the continuum model, eV": -0.06}], "atoms_with_a_hole": [{"atom": "O195", "place": "0.7 Å into the amorphous Si₃N₄ from interface 1", "bonds_angstrom": {"Si12": 1.699, "Si49": 1.781, "Al129": 1.981}, "bond_angles_degrees": [115, 115, 129], "iao_charge": -0.83, "parts_of_PBEsol's_shift_eV": {"initial_state": 1.76, "final_state": -0.3}}, {"atom": "O217", "place": "0.6 Å into the amorphous Si₃N₄ from interface 1", "bonds_angstrom": {"Si12": 1.613, "Si36": 1.686}, "bond_angles_degrees": [139], "iao_charge": -0.87, "O 1s shift, eV": {"r²SCAN": 0.5}, "parts_of_PBEsol's_shift_eV": {"initial_state": 0.58, "final_state": -0.13}}, {"atom": "O180", "place": "0.4 Å into the amorphous Al₂O₃ from interface 1", "bonds_angstrom": {"Si40": 1.672, "Al173": 1.801, "Al133": 2.252}, "bond_angles_degrees": [79, 116, 122], "parts_of_PBEsol's_shift_eV": {"initial_state": -0.16, "final_state": -0.36}}, {"atom": "O239", "place": "0.4 Å into the amorphous Al₂O₃ from interface 1", "bonds_angstrom": {"Al178": 1.78, "Al145": 1.793, "Al129": 1.817}, "bond_angles_degrees": [101, 104, 124], "O 1s shift, eV": {"PBEsol": -0.2}, "parts_of_PBEsol's_shift_eV": {"initial_state": -0.05, "final_state": -0.15}}, {"atom": "O241", "place": "1.6 Å into the amorphous Al₂O₃ from interface 1", "bonds_angstrom": {"Si11": 1.772, "Al143": 1.938, "Al167": 2.042, "Al161": 2.21}, "iao_charge": -0.84, "parts_of_PBEsol's_shift_eV": {"initial_state": 1.16, "final_state": -0.47}}, {"atom": "O230", "place": "2.4 Å into the amorphous Al₂O₃ from interface 1", "bonds_angstrom": {"Al168": 1.796, "Al158": 1.914, "Al149": 1.916, "Al133": 1.983}, "iao_charge": -0.86, "parts_of_PBEsol's_shift_eV": {"initial_state": 0.66, "final_state": -0.18}}, {"atom": "O186", "place": "2.4 Å into the amorphous Al₂O₃ from interface 1", "bonds_angstrom": {"Al133": 1.682, "Al145": 1.706}, "bond_angles_degrees": [126], "iao_charge": -0.93, "O 1s shift, eV": {"HSE06": -1.59, "r²SCAN": -1.56}, "parts_of_PBEsol's_shift_eV": {"initial_state": -1.37, "final_state": -0.17}}, {"atom": "O226", "place": "4.1 Å into the amorphous Al₂O₃ from interface 1", "bonds_angstrom": {"Al127": 1.767, "Al153": 1.789, "Al156": 1.89}, "bond_angles_degrees": [110, 116, 127], "O 1s shift, eV": {"HSE06": 0.08, "r²SCAN": 0.07, "PBEsol": 0.07}, "parts_of_PBEsol's_shift_eV": {"initial_state": 0.04, "final_state": 0.03}}, {"atom": "O197", "place": "4.7 Å into the amorphous Al₂O₃ from interface 2", "bonds_angstrom": {"Al171": 1.737, "Al159": 1.771, "Al154": 1.815}, "bond_angles_degrees": [106, 120, 134], "O 1s shift, eV": {"HSE06": 0.29, "r²SCAN": 0.3, "PBEsol": 0.26}, "parts_of_PBEsol's_shift_eV": {"initial_state": 0.17, "final_state": 0.09}}, {"atom": "O235", "place": "4.6 Å into the amorphous Al₂O₃ from interface 2", "bonds_angstrom": {"Al154": 1.797, "Al146": 1.841, "Al155": 1.871}, "bond_angles_degrees": [94, 122, 142], "iao_charge": -0.88, "O 1s shift, eV": {"r²SCAN": -0.46}, "parts_of_PBEsol's_shift_eV": {"initial_state": -0.33, "final_state": -0.12}}, {"atom": "O190", "place": "1.1 Å into the amorphous Al₂O₃ from interface 2", "bonds_angstrom": {"Al131": 1.769, "Al175": 1.893, "Al152": 1.933}, "bond_angles_degrees": [92, 118, 136], "parts_of_PBEsol's_shift_eV": {"initial_state": -0.58, "final_state": -0.27}}, {"atom": "O182", "place": "1.1 Å into the amorphous Si₃N₄ from interface 2", "bonds_angstrom": {"Si32": 1.656, "Al141": 1.819}, "bond_angles_degrees": [129], "iao_charge": -0.93, "O 1s shift, eV": {"HSE06": -1.44, "r²SCAN": -1.43, "PBEsol": -1.35}, "parts_of_PBEsol's_shift_eV": {"initial_state": -0.87}}], "agreement_of_the_functionals_on_those_shifts": {"margin": 0.1, "all methods": {"on_each_atom's_sign": {"agree": 11, "disagree": 0, "too_close_to_tell": 1}, "on_each_pair's_order": {"agree": 64, "disagree": 0, "too_close_to_tell": 2}}, "r²SCAN against HSE06": {"on_each_atom's_sign": {"agree": 11, "disagree": 0, "too_close_to_tell": 1}, "on_each_pair's_order": {"agree": 64, "disagree": 0, "too_close_to_tell": 2}, "mean_difference": 0.000833, "mean_absolute_difference_as_percent_of_the_mean_size": 1.7, "mean_absolute_difference_in_changes_between_atoms_as_percent_of_their_mean_size": 1.8}, "PBEsol against HSE06": {"on_each_atom's_sign": {"agree": 11, "disagree": 0, "too_close_to_tell": 1}, "on_each_pair's_order": {"agree": 64, "disagree": 0, "too_close_to_tell": 2}, "mean_difference": -0.0025, "mean_absolute_difference_as_percent_of_the_mean_size": 6.0, "mean_absolute_difference_in_changes_between_atoms_as_percent_of_their_mean_size": 5.9}}, "PBEsol's initial-state shifts of all the O atoms, with no hole": [{"layer": "amorphous Al₂O₃", "bonded_to": "two Al", "atoms": 2, "mean_eV": -1.4, "range_eV": [-1.43, -1.37]}, {"layer": "amorphous Al₂O₃", "bonded_to": "three Al", "atoms": 54, "mean_eV": -0.13, "range_eV": [0.76]}, {"layer": "amorphous Al₂O₃", "bonded_to": "four Al", "atoms": 6, "mean_eV": 0.26, "range_eV": [-0.33, 0.66]}, {"layer": "amorphous Al₂O₃", "bonded_to": "three Al and one Si", "atoms": 2, "range_eV": [1.16]}, {"layer": "amorphous Al₂O₃", "bonded_to": "two Al and one Si", "atoms": 7, "mean_eV": 0.12, "range_eV": [-0.47, 1.38]}, {"layer": "amorphous Al₂O₃", "bonded_to": "one Al and one Si", "atoms": 3, "mean_eV": -0.88, "range_eV": [-0.94, -0.83]}, {"layer": "amorphous Al₂O₃", "bonded_to": "two Si and one Al", "atoms": 1, "mean_eV": 1.76}, {"layer": "amorphous Al₂O₃", "bonded_to": "two Si", "atoms": 3, "mean_eV": 0.3, "range_eV": [0.13, 0.58]}], "median minutes for one hole on 32 CPUs, with each functional starting from the last one's orbitals": {"PBEsol": 2.1, "r²SCAN": 2.7, "HSE06": 14.0}, "run_times": ["single points of the ground state in VASP, in PBEsol, then r²SCAN, then HSE06 (256 atoms): 1,177 s on 32 vCPUs (AMD EPYC).", "single points with a core hole in VASP, in PBEsol, then r²SCAN, then HSE06, 12 runs (256 atoms): 757 to 1,596 s each on 32 vCPUs (AMD EPYC, Intel Xeon)."]}